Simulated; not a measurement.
{"material": "AlN with Ca on 16.7% of the cation sites and Zr on 16.7% of the cation sites, as a (0001) film at +3% biaxial strain", "wanted": "its permittivity, stiffness and piezoelectric constants", "series": ["AlN with 8 X on cation sites and 8 Zr on cation sites, in a cell of 48 formula units, as a film at +3% strain: the element X changes", "AlN with 8 Ca on cation sites and 8 X on cation sites, in a cell of 48 formula units, as a film at +3% strain: the element X changes", "AlN with n Ca on cation sites and n Zr on cation sites, in a cell of 48 formula units, as a film at +3% strain: the number n changes", "AlN with 8 Ca on cation sites and 8 Zr on cation sites, in a cell of 48 formula units, as a film: the strain changes"], "method": "Plane-wave PAW DFT in our DFT code, at 0 K, in a neutral periodic cell of 48 formula units, Al32Ca8Zr8N48, with a smooth cutoff centred at 570 eV (510 in HSE06). Structures were searched with the learned potential PET-MAD, and relaxed on the forces of r²SCAN+rVV10. The cations are in one fixed quasi-random arrangement. The film is a bulk cell with no surfaces, whose plane is held at this strain from the same composition's stress-free wurtzite phase (positive is tensile). Its height is free. Values in r²SCAN, PBEsol and LDA are each relaxed again in that functional, on its own lattice. Gaps are between the last filled and the first empty level on four k-points that include Γ, after a search for lower electronic states, and HSE06's are on the r²SCAN+rVV10 structures. Optical permittivities and Born charges are by perturbation theory, on k-points that our DFT code refines. The ions' harmonic response, the stiffness and the Berry phases are by finite differences on the k-point (¼, ¼, ¼).", "definitions": "Permittivities are relative and at fixed strain, stiffnesses are at fixed field, and piezoelectric constants are the proper ones. All are those of one domain, with no part from moving walls, hopping defects or a change of phase. Axis 3 is c, from a cation to the anion that it bonds along c, and the tensors are averaged about it. d33f = e33/C33 and e31f = e31 − e33·C13/C33 are a clamped film's, kt² = e33²/(e33² + ε₀·ε33·C33), and the sound speed is the longitudinal one at open circuit. Stiffnesses are the slopes of the stress in the strained state, and C13 is that of σ3. The effective polar frequency is that at which one vibration with all the Born charges' strength would give the ions' part of the permittivity. The shifts are means along axis 3, for a field or a strain along it, and linearity is tested only there. Coordinations are Hoppe's effective ones.", "known_errors": ["Mean errors of r²SCAN+rVV10 against measurements at room temperature, with marks that were set beforehand: undoped wurtzites' stiffness, 5% on 15 values (mark 10%); undoped wurtzites' piezoelectric constants, 17% on 6 values (mark 20%); undoped wurtzites' static permittivity, 8% on 5 values (mark 15%); AlScN's stiffness, 5% on 14 values (mark 10%) and 8% on 6 changes with doping (mark 50%); AlScN's piezoelectric constants e, 10% on 11 values (mark 20%) and 22% on 2 changes with doping (mark 50%); AlScN's piezoelectric constants d, 13% on 7 values (mark 30%); d33 in wurtzite alloys other than AlScN, 57% on 4 values (mark 30%), which misses; their gain in d33, 37% on 6 changes with doping (mark 50%); AlN alloys' coupling, 36% on 7 values (mark 30%) and 65% on 2 changes with doping (mark 50%), which misses; AlN alloys' sound speed, 6% on 5 values (mark 7%) and 20% on 3 changes with doping (mark 50%); AlN alloys' static permittivity, 19% on 8 values (mark 20%); wurtzites' optical permittivity, 12% on 11 values (mark 10%) and 37% on 5 changes with doping (mark 50%), which misses.", "For AlN and its alloys alone, the sizes were off by these amounts: static permittivity −35 to +15% (9 values); constants e −13 to +24% (14 values); constants d −22 to +28% (9 values); coupling −4 to +94% (7 values); stiffness −16 to +14% (19 values); optical permittivity −6 to −3% (3 values).", "Most alloys' measured values are films' or resonators', and laboratories differ by up to about half, so that error may not all be the method's. Strained films, GaN's piezoelectric constants and hosts other than AlN, GaN and ZnO weren't checked against measurements.", "Against denser k-meshes, in three alloys, the semilocal permittivities, stiffnesses and e33 moved by 0.2% at most, and the shears' e by under 2%.", "In 8 polar cells VASP, along our DFT code's patterns of shifts, differed on average by 12.6% in the ions' part of ε33, 1.2% in e33 and 0.3% in C33.", "In 12 nitride alloys, the standard deviation between two or three quasi-random arrangements was 0 to 8% in e33, 1 to 12% in d33f and 0 to 5% in ε33."], "phases": {"wurtzite": {"static_permittivity_33": {"r²SCAN+rVV10": 14.3, "r²SCAN": 14.36, "PBEsol": 15.59, "LDA": 15.4}, "static_permittivity_11": {"r²SCAN+rVV10": 10.82, "r²SCAN": 10.89, "PBEsol": 11.41, "LDA": 11.16}, "optical_permittivity_33": {"r²SCAN+rVV10": 5.34, "r²SCAN": 5.3, "PBEsol": 5.93, "LDA": 5.88}, "optical_permittivity_11": {"r²SCAN+rVV10": 5.17, "r²SCAN": 5.14, "PBEsol": 5.67, "LDA": 5.62}, "e33_C_per_m2": {"r²SCAN+rVV10": 2.55, "r²SCAN": 2.42, "PBEsol": 2.8, "LDA": 3.0}, "e31_C_per_m2": {"r²SCAN+rVV10": -0.46, "r²SCAN": -0.42, "PBEsol": -0.5, "LDA": -0.55}, "e15_C_per_m2": {"r²SCAN+rVV10": -0.12, "r²SCAN": -0.1, "PBEsol": -0.14, "LDA": -0.15}, "d33f_pm_per_V": {"r²SCAN+rVV10": 14.88, "r²SCAN": 14.0, "PBEsol": 18.9, "LDA": 19.74}, "e31f_C_per_m2": {"r²SCAN+rVV10": -2.03, "r²SCAN": -1.87, "PBEsol": -2.5, "LDA": -2.78}, "thickness_coupling_kt2_percent": {"r²SCAN+rVV10": 23.1, "r²SCAN": 21.0, "PBEsol": 27.7, "LDA": 30.3}, "C33_GPa": {"r²SCAN+rVV10": 171, "r²SCAN": 173, "PBEsol": 148, "LDA": 152}, "C11_GPa": {"r²SCAN+rVV10": 242, "r²SCAN": 239, "PBEsol": 231, "LDA": 245}, "C12_GPa": {"r²SCAN+rVV10": 112, "r²SCAN": 107, "PBEsol": 112, "LDA": 122}, "C13_GPa": {"r²SCAN+rVV10": 106, "r²SCAN": 103, "PBEsol": 106, "LDA": 113}, "C44_GPa": {"r²SCAN+rVV10": 97, "r²SCAN": 96, "PBEsol": 92, "LDA": 97}, "sound_speed_along_c_km_per_s": {"r²SCAN+rVV10": 7.88, "r²SCAN": 7.85, "PBEsol": 7.56, "LDA": 7.69}, "gap_eV": {"r²SCAN+rVV10": 1.77, "r²SCAN": 1.8, "PBEsol": 1.42, "LDA": 1.34, "HSE06": 2.53}, "lattice_constants_A": {"r²SCAN+rVV10": [3.405, 4.976], "r²SCAN": [3.409, 4.995], "PBEsol": [3.409, 4.948], "LDA": [3.384, 4.891]}, "what_explains_them_in_r²SCAN+rVV10": {"c_over_a": 1.461, "mean_u": 0.405, "least_and_most_buckling_of_a_column_A": [0.11, 0.65], "volume_per_cation_site_A3": 24.98, "density_g_per_cm3": 3.582, "by_element": {"Al": {"coordination": 3.8, "bond_A": 1.932, "bader_charge_e": 2.48, "born_charge_11_33_e": [2.66, 2.79], "shift_against_N_pm_per_MV_per_cm": 0.35, "shift_against_N_pm_per_percent_of_strain": 1.19}, "Ca": {"coordination": 4.3, "bond_A": 2.318, "bader_charge_e": 1.44, "born_charge_11_33_e": [2.12, 2.26], "shift_against_N_pm_per_MV_per_cm": 0.45, "shift_against_N_pm_per_percent_of_strain": 1.98}, "Zr": {"coordination": 4.0, "bond_A": 2.09, "bader_charge_e": 2.28, "born_charge_11_33_e": [3.76, 4.22], "shift_against_N_pm_per_MV_per_cm": 0.55, "shift_against_N_pm_per_percent_of_strain": 2.24}, "N": {"coordination": 3.5, "bond_A": 1.972, "bader_charge_e": -2.27, "born_charge_11_33_e": [-2.75, -2.94]}}, "mean_stress_in_the_plane_GPa": 7.6, "effective_polar_frequency_11_33_per_cm": [522, 441], "ions'_part_of_the_permittivity_33": {"linear": 8.96, "between fields of ±1 MV/cm": 8.96}, "with_the_ions_clamped": {"e33_C_per_m2": -0.36, "C33_GPa": 336}, "ions'_part_of_e33_C_per_m2": {"linear": 2.91, "between strains of ±0.5%": 2.91}}}}, "changes": {"from": "AlN with Ca on 16.7% of the cation sites and Zr on 16.7% of the cation sites, as a (0001) film at 0% biaxial strain", "the wurtzite phase's static permittivity along c": {"r²SCAN+rVV10": 0.93, "r²SCAN": 0.64, "PBEsol": 1.44, "LDA": 1.64, "methods_agree_on_the_sign": "yes"}, "the wurtzite phase's e33, in C/m²": {"r²SCAN+rVV10": 0.75, "r²SCAN": 0.75, "PBEsol": 0.87, "LDA": 0.92, "methods_agree_on_the_sign": "yes"}, "the wurtzite phase's d33 with its plane clamped, in pm/V": {"r²SCAN+rVV10": 6.71, "r²SCAN": 6.42, "PBEsol": 9.3, "LDA": 9.67, "methods_agree_on_the_sign": "yes"}, "the wurtzite phase's thickness coupling kt², in %": {"r²SCAN+rVV10": 12.1, "r²SCAN": 11.6, "PBEsol": 14.8, "LDA": 15.6, "methods_agree_on_the_sign": "yes"}, "the wurtzite phase's C33, in GPa": {"r²SCAN+rVV10": -49, "r²SCAN": -47, "PBEsol": -53, "LDA": -55, "methods_agree_on_the_sign": "yes"}}, "r²SCAN+rVV10_structure_of_the_wurtzite_phase": {"cell_A": [[10.214, 0.0, 0.0], [0.0, 11.795, 0.0], [0.0, 0.0, 9.952]], "fractional_positions": {"Al": "0.9971 0.0123 0.0015; 0.1655 0.2398 0.0050; 0.0007 0.1567 0.2525; 0.9931 0.0084 0.5054; 0.1497 0.2579 0.5043; 0.9949 0.1728 0.7521; 0.1579 0.4118 0.7482; 0.9853 0.6736 0.2625; 0.1583 0.9320 0.2570; 0.9887 0.4964 0.5175; 0.9881 0.6710 0.7433; 0.1573 0.9211 0.7535; 0.3275 0.1657 0.2640; 0.5087 0.4059 0.2638; 0.5117 0.2483 0.5033; 0.3388 0.4964 0.0165; 0.5067 0.7387 0.0000; 0.5147 0.9232 0.2649; 0.5244 0.7524 0.5058; 0.5103 0.8997 0.7495; 0.8348 0.2432 0.9960; 0.6717 0.1569 0.2618; 0.6761 0.9965 0.5067; 0.8336 0.2436 0.5071; 0.6740 0.1655 0.7443; 0.8286 0.4103 0.7496; 0.6564 0.4930 0.9999; 0.8360 0.9247 0.2645; 0.6793 0.5006 0.5090; 0.8280 0.7555 0.5119; 0.6761 0.6633 0.7537; 0.8430 0.9313 0.7474", "Ca": "0.1587 0.4068 0.2314; 0.3426 0.9936 0.9883; 0.3421 0.9981 0.4909; 0.3259 0.1611 0.7261; 0.5065 0.4178 0.7363; 0.3384 0.6797 0.7474; 0.6685 0.0029 0.9878; 0.8234 0.7674 0.9789", "Zr": "0.9936 0.4990 0.9760; 0.1556 0.7575 0.0020; 0.1526 0.7570 0.4955; 0.5006 0.2541 0.0008; 0.3413 0.6723 0.2385; 0.3249 0.4895 0.4901; 0.8310 0.4076 0.2457; 0.6772 0.6672 0.2419", "N": "0.9956 0.0012 0.1982; 0.1622 0.2175 0.1936; 0.9931 0.1679 0.4446; 0.1386 0.4191 0.4582; 0.0056 0.0132 0.6930; 0.1326 0.2640 0.6923; 0.0005 0.1750 0.9460; 0.1755 0.4133 0.9649; 0.9730 0.5245 0.1859; 0.1499 0.7558 0.2190; 0.9799 0.6576 0.4564; 0.1348 0.9206 0.4424; 0.9931 0.4997 0.7171; 0.1336 0.7626 0.6998; 0.0055 0.6645 0.9316; 0.1415 0.9203 0.9475; 0.3385 0.9972 0.2377; 0.5062 0.2449 0.2171; 0.3270 0.2048 0.4531; 0.5221 0.4146 0.4576; 0.3339 0.9570 0.7198; 0.5247 0.2349 0.6865; 0.3278 0.1856 0.9549; 0.4936 0.4260 0.9694; 0.3585 0.4977 0.2198; 0.5118 0.7626 0.1977; 0.3441 0.6762 0.4561; 0.5363 0.9017 0.4490; 0.3034 0.4918 0.6880; 0.5371 0.7473 0.6874; 0.3345 0.6603 0.9982; 0.5131 0.8783 0.9339; 0.6732 0.0011 0.2216; 0.8359 0.2347 0.1922; 0.6754 0.1643 0.4505; 0.8346 0.4123 0.4550; 0.6747 0.0010 0.6999; 0.8345 0.2508 0.6968; 0.6764 0.1886 0.9339; 0.8169 0.4078 0.9510; 0.6589 0.4871 0.1970; 0.8410 0.7647 0.2177; 0.6764 0.6608 0.4489; 0.8390 0.9181 0.4594; 0.6999 0.5121 0.6929; 0.8326 0.7544 0.7059; 0.6483 0.6442 0.9516; 0.8595 0.9425 0.9282"}}, "run_times": ["one phase's search with PET-MAD, and its r²SCAN+rVV10 relaxations in our DFT code, 2 runs (96 atoms): 194 to 240 s each on 8 vCPUs (AMD EPYC).", "one phase's r²SCAN+rVV10 relaxations in our DFT code as a clamped film, with starts and steps from PET-MAD (96 atoms): 144 s on 8 vCPUs (Intel Xeon).", "r²SCAN+rVV10 relaxations and responses to fields and strains, for 1 phase, in our DFT code (96 atoms): 990 s on 16 vCPUs (AMD EPYC).", "the phases relaxed again in r²SCAN, in our DFT code, with steps from PET-MAD (96 atoms): 58 s on 8 vCPUs (AMD EPYC).", "r²SCAN relaxations and responses to fields and strains, for 1 phase, in our DFT code (96 atoms): 615 s on 16 vCPUs (AMD EPYC).", "the phases relaxed again in PBEsol, in our DFT code, with steps from PET-MAD (96 atoms): 78 s on 8 vCPUs (Intel Xeon).", "PBEsol relaxations and responses to fields and strains, for 1 phase, in our DFT code (96 atoms): 866 s on 16 vCPUs (Intel Xeon).", "the phases relaxed again in LDA, in our DFT code, with steps from PET-MAD (96 atoms): 276 s on 8 vCPUs (Intel Xeon).", "LDA relaxations and responses to fields and strains, for 1 phase, in our DFT code (96 atoms): 1,708 s on 16 vCPUs (Intel Xeon).", "HSE06 single points in our DFT code, with a search for lower electronic states (96 atoms): 12 s on one H100."]}